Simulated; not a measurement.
{"formula": "NdZnAsO", "space_group": "P4/nmm", "property": "lattice thermal conductivity", "of": {"temperature_K": 600}, "method": {"name": "the phonons' Boltzmann equation with three-phonon, four-phonon and isotope scattering, and wave-like tunnelling between branches, on forces from r²SCAN", "program": "Our DFT code, phono3py 4.13 and FourPhonon 1.3, with our own scripts for the force constants", "known_error": "In our test of r²SCAN near 300 K on 7 crystals with such strongly damped phonons, it was typically a factor of 1.4 from the measured value, and mostly too low."}, "notes": ["The crystal is taken as perfectly ordered, and any mixing of its elements on one kind of site, as in a solid solution, would usually lower the conductivity, and greatly if their masses differ widely.", "The conductivity is a mean over directions, for the perfect lattice as it is at 0 K, whether or not that survives to this temperature.", "The force constants were fitted to the forces in 90 randomly displaced supercells, with Born charges found by perturbation theory in our DFT code with r²SCAN.", "The strongest bonds set the cubic forces' share, which says little of a loosely held atom.", "The carriers' medians are weighted by the heat that each mode carries, and that of the free path needn't be the product of the other two. These medians follow whichever modes still carry the heat, so more scattering can raise them.", "The carriers' speed along a direction is only its part that way, and the figures that name no direction are of the mean.", "Branches are counted from the lowest at each wavevector.", "The phonons' mesh has 1,183 wavevectors, and a listed mode's share of the heat is that of all its equivalent wavevectors together. The modes nearest Γ also stand for the longer waves that the mesh misses, so their shares, and those of the lowest frequencies, depend on the mesh.", "Tunnelling between branches is in the conductivity, and is left out of the shares of the heat and of the medians.", "The 4f levels of Nd, which scatter phonons and hold heat in a real crystal, are left out.", "Wavevectors q are in the reciprocal axes of the conventional cell.", "Our tests of these vibrations against measurement had no crystal with a partly filled 4f shell in the core.", "The remaining notes are on the crystal's structure and ground state.", "Nd is calculated as trivalent, with its 4f electrons held in the core, so their moment and levels are left out. Its PAW file is pslibrary's, regenerated with an added f projector that was set by agreement with VASP.", "The gap in r²SCAN is typically 20 to 30% too narrow, by our tests."], "caution": "Some of these results are doubtful; see the notes after them.", "structure": {"origin_choice": 2, "cell": {"a": 4.038, "c": 9.046}, "sites": [["Nd", "2c", 0.25, 0.25, 0.3693], ["Zn", "2a", 0.75, 0.25, 0], ["As", "2c", 0.25, 0.25, 0.8274], ["O", "2b", 0.75, 0.25, 0.5]], "relaxed_in": "r²SCAN", "starting_structure": "a calculated one from the Materials Project"}, "values": {"conductivity_W_per_m_K": 3.0, "conductivity_by_axis_W_per_m_K": {"a": 3.8, "b": 3.8, "c": 1.4}, "isotopically_pure_conductivity_W_per_m_K": 3.0, "conductivity_in_100_nm_grains_W_per_m_K": 2.4, "conductivity_by_axis_within_one_100_nm_grain_W_per_m_K": {"a": 3.2, "b": 3.2, "c": 0.93}, "frequency_below_which_heat_is_carried_in_100_nm_grains_cm-1": {"50%": 76, "90%": 404}, "percent_of_heat_by_the_lowest_three_branches_in_100_nm_grains": 45, "lattice_thermal_diffusivity_mm2_per_s": 1.4, "isochoric_heat_capacity_MJ_per_m3_K": 2.18, "heat_carriers": {"median_free_path_nm": 7.6, "median_speed_km_per_s": 2.3, "median_lifetime_ps": 4.0, "percent_of_heat_capacity_that_carries_half_the_heat": 3.2}, "heat_carriers_along_the_best_direction": {"median_speed_km_per_s": 1.9, "median_lifetime_ps": 3.3, "percent_of_heat_capacity_that_carries_half_the_heat": 2.9}, "heat_carriers_along_the_worst_direction": {"median_speed_km_per_s": 1.9, "median_lifetime_ps": 18, "percent_of_heat_capacity_that_carries_half_the_heat": 0.13}, "frequency_below_which_heat_is_carried_cm-1": {"50%": 63, "90%": 390}, "percent_of_heat_by_frequency_cm-1": {"0 to 50": 40, "50 to 100": 31, "100 to 150": 6, "150 to 200": 3, "200 to 250": 0, "250 to 300": 0, "300 to 350": 2, "350 to 400": 9, "400 to 450": 5, "over 450": 4}, "percent_of_heat_by_branch": {"1": 13, "2": 20, "3": 22, "4": 7, "5": 5, "6": 4, "7 to 24": 29}, "modes_that_carry_the_most_heat": [{"branch": 3, "at": "q = (1/13, 0, 0)", "equivalent_wavevectors": 4, "frequency_cm-1": 32, "speed_km_per_s": 5.0, "lifetime_ps": 34, "percent_of_heat": 5.5}, {"branch": 3, "at": "q = (0, 0, 1/7)", "equivalent_wavevectors": 2, "frequency_cm-1": 20, "speed_km_per_s": 3.8, "lifetime_ps": 89, "percent_of_heat": 3.3}, {"branch": 2, "at": "q = (1/13, 0, 1/7)", "equivalent_wavevectors": 8, "frequency_cm-1": 20, "speed_km_per_s": 2.5, "lifetime_ps": 44, "percent_of_heat": 2.8}, {"branch": 3, "at": "q = (1/13, 0, 1/7)", "equivalent_wavevectors": 8, "frequency_cm-1": 36, "speed_km_per_s": 4.5, "lifetime_ps": 12, "percent_of_heat": 2.6}, {"branch": 2, "at": "q = (1/13, 1/13, 0)", "equivalent_wavevectors": 4, "frequency_cm-1": 28, "speed_km_per_s": 3.0, "lifetime_ps": 42, "percent_of_heat": 2.0}, {"branch": 2, "at": "q = (1/13, 0, 0)", "equivalent_wavevectors": 4, "frequency_cm-1": 15, "speed_km_per_s": 2.3, "lifetime_ps": 48, "percent_of_heat": 1.7}, {"branch": 2, "at": "q = (1/13, 1/13, 1/7)", "equivalent_wavevectors": 8, "frequency_cm-1": 30, "speed_km_per_s": 2.8, "lifetime_ps": 20, "percent_of_heat": 1.4}, {"branch": 3, "at": "q = (1/13, 1/13, 1/7)", "equivalent_wavevectors": 8, "frequency_cm-1": 44, "speed_km_per_s": 3.9, "lifetime_ps": 9.3, "percent_of_heat": 1.3}], "heat_capacity_weighted_anharmonic_linewidth_percent_of_frequency": 4.3, "cubic_forces_at_classical_thermal_displacements_percent_of_harmonic": 26, "four_phonon_percent_of_heat_carrying_phonons_scattering": 15, "tunnelling_percent_of_conductivity": 6}, "ground_state": {"method": "r²SCAN", "program": "our DFT code", "energy_above_hull_meV_per_atom": 0, "magnetic_order_without_4f_moments": "none"}, "notes_on_the_results": {"notes": ["The conductivity would be 18% higher without four-phonon scattering, and 2% lower in the relaxation-time approximation.", "Our own correction for the longest sound waves, which phono3py's mesh samples poorly, gives 9% of the conductivity.", "The grains' walls are taken to scatter every phonon. The conductivity in grains includes 0.18 W/(m K) of tunnelling, which was calculated again with the walls' scattering added to the modes' widths. The values by axis within one grain include tunnelling.", "Tunnelling isn't calculated again for the mean values without four-phonon scattering and with one isotope of each element, but is held at 0.18 W/(m K).", "By the fitted force constants, the lowest optical mode at Γ is 56 cm⁻¹, moving the atoms mostly perpendicular to c, with 42% of its kinetic energy on Nd, 36% on Zn and 18% on As; and the lowest mode of the waves that double the cell, at Z, is 35 cm⁻¹, moving the atoms mostly perpendicular to c, with 89% of its kinetic energy on Nd. Under 40 cm⁻¹ the fit can be off by tens of cm⁻¹, and can hide a weak instability. A mode can be low because its atoms are heavy, so these shares needn't show which atom is held most loosely.", "At 600 K its phonons are strongly damped. Heat then also shifts their frequencies, which is left out, and can change the value by a third or more.", "A separate calculation of its harmonic spectrum, by frozen waves, found no imaginary mode at its own wavevectors."]}, "run_times": {"this_property": ["Drawing of randomly displaced supercells: 1 s on 4 vCPUs (Intel Xeon).", "Our DFT code, r²SCAN single point, 82 runs: from 10 s (24 atoms, 12 k-points) to 45 s (40 atoms, 8 k-points) on 4 vCPUs, summing to 34 min.", "Our DFT code, r²SCAN single point, 12 runs: from 12 s (24 atoms, 36 k-points) to 27 s (40 atoms, 3×3×3 k-mesh) on 16 vCPUs (AMD EPYC), summing to 3.4 min.", "Our DFT code, r²SCAN DFPT permittivity and Born charges with their ground state (8 atoms, 144 k-points, 768-point k-mesh for the field's response in a reduced basis, 1,400-point k-mesh for the sum of the electric susceptibility): 2.0 min on 16 vCPUs (AMD EPYC).", "phono3py and FourPhonon, phonon Boltzmann transport with three-phonon scattering and randomly sampled four-phonon processes, after a fit of force constants to given forces (8 atoms, 1,183 three-phonon q-points): 1.8 min on 16 vCPUs (AMD EPYC).", "Together these used 4.2 vCPU-hours."]}}